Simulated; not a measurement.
{"formula": "NaCo2InF8", "space_group": "Cmmm", "property": "relaxed structure and formation energy", "method": {"name": "r²SCAN+U (U = 2.3 eV on Co)", "program": "dft", "known_error": "On oxides and halides with a U in our tests, it missed measured formation enthalpies by 0.03 eV per atom and volumes by 1% on average. Its competing phases and elements may have used any of our builds. Put on one zero, their energies agreed within 0.13 meV per atom in nine of ten, but about one magnetic run in fifty ended in another state."}, "notes": ["A learned potential took the relaxation's first steps, and DFT finished it. No distortion of lower symmetry was looked for, except any that an order of spins or orbitals brings, so the crystal may be unstable against one.", "The hull is built from a list of measured and predicted phases of these elements, in the same method. Most of those were relaxed by a learned potential and then loosely by DFT, which in a few left the potential's cell as it was.", "The energies of the metals with a U, and of O₂, F₂ and Cl₂, each have a shift that is fitted to measured formation enthalpies.", "In our tests on fluorides of Cr and Co, the method favoured the metal's higher valence by about 0.2 eV per metal atom, which bears on the energy above the hull.", "A label such as F1 counts that element's sites, in the structure's order.", "The formation energy is relative to bcc Na, Co's fitted energy, tetragonal In and F₂'s fitted energy.", "Our list of phases has no other structure of this formula, so none was compared.", "In our tests on five chlorides and bromides, the gap in r²SCAN with a U was up to 1.5 eV too narrow. We have tested no fluoride, whose gap may be several eV too narrow.", "r²SCAN+U can choose the wrong magnetic order, or give one to a crystal that really has none."], "caution": "Some of these results are doubtful; see the notes after them.", "values": {"formation_energy_eV_per_atom": -2.616, "energy_above_hull_meV_per_atom": 23, "band_gap_eV": 3.29, "gap_is_direct": true, "least_direct_gap_eV": 3.29, "density_g_per_cm3": 4.4, "volume_Å3_per_atom": 12.83, "magnetic_order": "antiferromagnetic", "kind_of_order_is_decided_in_this_method": true, "net_moment_μB_per_formula_unit": 0.0, "dimensions_of_bonding": 3, "is_polar": false, "nearest_neighbours_Å": {"Co–F": 2.02, "In–F": 2.07, "Na–F": 2.19}, "neighbours": {"Na": "6 F (2 at 2.19 and 4 at 2.24 Å) [NaF₆ octahedron, angles 78 to 102°]", "Co": "6 F (2 at 2.02, 2 at 2.03 and 2 at 2.14 Å) [CoF₆ octahedron, angles 76 to 103°]", "In": "6 F (4 at 2.07 and 2 at 2.12 Å) [InF₆ octahedron, angles 86 to 94°]", "F1": "2 Co at 2.02 Å and 1 Na at 2.19 Å", "F2": "1 In at 2.12 Å and 2 Co at 2.14 Å", "F3": "1 Co at 2.03 Å, 1 In at 2.07 Å and 1 Na at 2.24 Å"}, "shortest_distances_of_other_pairs_Å": {"Co–Co": 3.16, "Na–In": 3.26, "Na–Co": 3.78, "Co–In": 3.82}, "lowest_mixture_of_other_formulas": [{"formula": "CoF2", "space_group": "P4_2/mnm", "share_of_atoms": 0.5, "formation_energy_eV_per_atom": -2.363, "structure_is_from": "the Materials Project"}, {"formula": "NaInF4", "space_group": "P2_1", "share_of_atoms": 0.5, "formation_energy_eV_per_atom": -2.914, "structure_is_from": "our own calculations"}], "energy_above_that_mixture_meV_per_atom": 23}, "structure": {"cell": {"a": 6.861, "b": 6.886, "c": 6.52}, "sites": [["Na", "2a", 0, 0, 0], ["Co", "4l", 0, 0.5, 0.2423], ["In", "2d", 0, 0, 0.5], ["F", "4i", 0, 0.3178, 0], ["F", "4j", 0, 0.3085, 0.5], ["F", "8o", 0.2051, 0, 0.268]], "relaxed_in": "r²SCAN+U (U = 2.3 eV on Co)", "before_relaxation": {"source": "a calculated one from the Alexandria database", "space_group": "Cmmm", "cell": {"a": 6.953, "b": 7.006, "c": 6.597}, "sites": [["Na", "2a", 0, 0, 0], ["Co", "4l", 0, 0.5, 0.242], ["In", "2d", 0, 0, 0.5], ["F", "4i", 0, 0.3195, 0], ["F", "4j", 0, 0.3084, 0.5], ["F", "8o", 0.206, 0, 0.2681]]}}, "notes_on_the_results": {"notes": ["Through its 6 F, Na shares edges with 2 In, and corners with 8 Co. Through its 6 F, Co shares edges with 2 Co, and corners with 4 Na and 4 In. Through its 6 F, In shares edges with 2 Na, and corners with 8 Co.", "Occupations of the d shells' natural orbitals, out of 1 for each spin, with U = 2.3 eV on Co: Co, majority 1.00 × 4, 0.99 and minority 1.00 × 2, 0.08 × 2, 0.03.", "The electrons with a U may settle in several states, and this is the lowest that a search found in this cell.", "The band gap is direct, at Γ."]}, "run_times": {"relaxation_and_ground_state": ["The learned potential PET-OMat, first guess at the structure, which DFT may not use (12 atoms): 8 s on 4 vCPUs (AMD EPYC).", "r²SCAN+U single point, 21 runs: from 5 s (12 atoms, 72 k-points, light settings) to 32 s (12 atoms, 256 k-points, spin-polarised) on 4 vCPUs, summing to 5.0 min.", "r²SCAN+U search for the lowest filling of the orbitals, 2 runs (12 atoms, 3×3×3 k-mesh, spin-polarised, light settings): 17 to 27 s each on 4 vCPUs.", "r²SCAN+U relaxation (12 atoms, 72 k-points, spin-polarised, 6 steps): 5 s on 16 vCPUs (AMD EPYC).", "r²SCAN+U single point with band energies (12 atoms, 256 k-points, bands at 91 k-points, spin-polarised): 11 s on 16 vCPUs (AMD EPYC).", "r²SCAN+U single point with band energies (12 atoms, 256 k-points, bands at 4 k-points, spin-polarised): 45 s on 4 vCPUs (Intel Xeon).", "Together these used 31 vCPU-minutes."]}}